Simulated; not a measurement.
{"formula": "Cu5ZnGe", "space_group": "C2/c", "property": "optical response and colour of a metal", "method": {"name": "r²SCAN", "program": "dft", "known_error": "In our tests on 21 metals, its reflectance near 633 nm missed the measured one by 4 percentage points in the median, but by 19 to 28 in copper, TiN and AuAl₂, and in an earlier test by 38 in VN."}, "notes": ["The spectrum is that of independent particles, without local fields or spin–orbit coupling. The free electrons' damping isn't calculated, but taken as 0.1 eV. The transitions between bands are smeared by 0.1 eV, and their lifetimes, which would smooth peaks and dips, are left out.", "A reflectance is a flat surface's at normal incidence, and the colour is that of its mirror reflection in daylight. They and ε are means over polarisations. The film is free-standing and has that mean ε, and the sunlight is AM1.5G. The sphere is far smaller than the wavelength, and a value for a range is a mean over photon energy.", "r²SCAN puts the filled d bands of Cu too high, so any transitions from them begin too low, in a true metal by some tenths of an eV.", "The lowest plasmon is taken as the first energy at which ε₁ rises through zero with an ε₂ under 2, or under 5 if that zero is sharp. The strongest peak of energy loss can lie far higher. Over 8 eV ε₁ often grazes zero, so the plasmon can be many eV wide, and another zero could have counted. Its energy hasn't been tested against measurement."], "values": {"unscreened_plasma_energy_of_free_electrons_eV": 6.44, "least_unscreened_plasma_energy_over_polarisations_eV": 6.04, "polarisation_of_plasmon_and_onset": "in the direction in which the crystal conducts best", "lowest_plasmon_eV": 14.82, "interband_onset_eV": null, "reflectance_percent": {"450 nm": 53, "550 nm": 63, "633 nm": 69, "650 nm": 70}, "permittivity_at_633_nm": {"ε1": -11, "ε2": 13}, "interband_ε2": {"0.5 eV": 100, "0.75 eV": 54, "1 eV": 32, "1.25 eV": 21, "1.5 eV": 16, "2 eV": 13, "3 eV": 11, "5 eV": 6.8}, "plasmonic_quality_−ε1/ε2_at_633_nm": 0.84, "colour_CIELAB": {"L*": 84, "a*": 2, "b*": 9, "C*": 9}, "sunlight_absorbed_by_an_opaque_piece_percent": 28, "daylight_through_a_10_nm_film_percent": 31, "width_of_hyperbolic_range_eV": 0.0, "absorption_of_a_small_sphere_in_water_um2_per_um3": {"400 to 700 nm": 20, "700 to 1350 nm": 3.5}, "mean_interband_ε2_from_800_to_2500_nm": 39}, "structure": {"cell": {"a": 6.354, "b": 6.975, "c": 8.525, "beta": 110.95}, "sites": [["Cu", "4e", 0, 0.1533, 0.25], ["Cu", "8f", 0.1062, 0.3415, 0.5363], ["Cu", "8f", 0.2045, 0.1781, 0.8408], ["Zn", "4e", 0, 0.5021, 0.25], ["Ge", "4a", 0, 0, 0]], "relaxed_in": "r²SCAN", "starting_structure": "a calculated one from the Alexandria database"}, "ground_state": {"method": "r²SCAN", "program": "dft", "energy_above_hull_meV_per_atom": 56, "magnetic_order": "none"}, "notes_on_the_results": {"notes": ["The free electrons' plasma energy is 6.44 eV (6.8 along b, 6.5 at 31° from c and 6.0 at 52° from a). The plasmon is given for light polarised in the direction in which the crystal conducts best. With the transitions between bands, the lowest plasmon lies at 14.82 eV, where that polarisation's ε₁ rises through zero and ε₂, with the free electrons' part, is 0.92.", "For light polarised in the direction in which the crystal conducts best, the ε₂ of the transitions between bands is already over 1 at 0.3 eV, the lowest energy that is looked at, so no onset is given. A clear window, in which it stays under 1 just above the plasmon, is looked for only where the plasmon lies under 5 eV.", "At 633 nm, by axis, ε is −16 + 10i along b, −14 + 12i at 9° from c and −4.2 + 17i nearly perpendicular to the bc plane. Depending on the polarisation, the reflectance runs from 57 to 78%, a contrast of 20 points by the unrounded values.", "The absorption of a small sphere of it in water has no strong, clear peak between 0.5 and 5 eV, but rises to 77 μm² per μm³ by 5 eV. The sphere's plasmon needs ε₁ near −3.5 and a small ε₂."]}, "run_times": {"this_property": ["r²SCAN single point with independent-particle optics (14 atoms, 405 k-points, 180 bands, k·p interpolation between the k-points): 85 s on 16 vCPUs (AMD EPYC)."]}}